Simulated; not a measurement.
{"formula": "CrW3(PO4)6", "space_group": "P1", "property": "Bader charges", "method": {"name": "r²SCAN+U (U = 1 eV on Cr and 3 eV on W), with Bader's analysis of the density", "program": "our DFT code", "known_error": "In our tests on over 100 crystals, our DFT code's and VASP's mean charges of an element differed by 0.01 e in the median, and by about 0.3 e at most, in perchlorates, where our DFT code's match a calculation with all the electrons."}, "notes": ["Sites are numbered by element in the order of the structure's list, and are given only where an element's atoms differ by 0.05 e or more.", "A Bader charge is not an oxidation state: in a salt it's usually smaller, and in an alloy it also counts how the atoms share the space.", "Our own script averages the atoms' charges, and gives any maximum of the density on a bond between two like atoms of a non-metal or metalloid to those atoms.", "The values leave out spin–orbit coupling.", "The remaining notes are on the crystal's structure and ground state.", "The gap in r²SCAN+U may be too narrow, but a U on Mo or W can also open a gap in a crystal that is really a metal.", "The magnetic orders were compared without spin–orbit coupling, which is strong on W, and can change which is lowest.", "r²SCAN+U can choose the wrong magnetic order, or give one to a crystal that really has none.", "With a U, an order of the d orbitals can distort a crystal far more than it really does."], "caution": "The crystal's structure or ground state is in some doubt; see the notes after the results.", "values": {"mean_charges_e": {"Cr": 2.06, "W": 3.06, "P": 3.92, "O": -1.45}, "charges_of_unlike_sites_e": {"O1": -1.37, "O2": -1.49, "O3": -1.47, "O4": -1.48, "O5": -1.49, "O6": -1.45, "O7": -1.43, "O8": -1.43, "O9": -1.47, "O10": -1.4, "O11": -1.44, "O12": -1.4, "O13": -1.45, "O14": -1.41, "O15": -1.45, "O16": -1.42, "O17": -1.46, "O18": -1.49, "O19": -1.45, "O20": -1.5, "O21": -1.46, "O22": -1.49, "O23": -1.38, "O24": -1.45}, "mean_basin_volumes_Å3": {"Cr": 7.5, "W": 9.6, "P": 2.8, "O": 16.0}}, "structure": {"cell": {"a": 8.52, "b": 8.533, "c": 8.801, "alpha": 118.65, "beta": 90.06, "gamma": 119.77}, "sites": [["Cr", "1a", 0, 0, 0], ["W", "1a", 0.2103, 0.4232, 0.6429], ["W", "1a", 0.5, 0.9943, 0.4913], ["W", "1a", 0.7097, 0.4153, 0.1318], ["P", "1a", 0.1105, 0.4858, 0.3058], ["P", "1a", 0.3132, 0.2016, 0.8145], ["P", "1a", 0.3817, 0.2027, 0.3092], ["P", "1a", 0.6095, 0.9272, 0.8234], ["P", "1a", 0.8245, 0.9279, 0.3133], ["P", "1a", 0.8854, 0.4957, 0.8136], ["O", "1a", 0.0776, 0.5221, 0.7887], ["O", "1a", 0.1158, 0.3121, 0.1468], ["O", "1a", 0.139, 0.4957, 0.482], ["O", "1a", 0.1559, 0.0403, 0.8404], ["O", "1a", 0.2063, 0.0401, 0.148], ["O", "1a", 0.2618, 0.7043, 0.3382], ["O", "1a", 0.2823, 0.3613, 0.8091], ["O", "1a", 0.3454, 0.3297, 0.486], ["O", "1a", 0.3513, 0.0865, 0.6384], ["O", "1a", 0.4457, 0.0781, 0.3436], ["O", "1a", 0.4509, 0.7095, 0.7894], ["O", "1a", 0.5037, 0.3524, 0.9763], ["O", "1a", 0.5515, 0.3752, 0.2939], ["O", "1a", 0.5572, 0.9273, 0.6521], ["O", "1a", 0.5962, 0.0983, 0.9869], ["O", "1a", 0.6295, 0.8829, 0.3362], ["O", "1a", 0.7349, 0.2897, 0.6324], ["O", "1a", 0.7999, 0.9624, 0.845], ["O", "1a", 0.82, 0.7292, 0.2729], ["O", "1a", 0.8491, 0.9675, 0.1635], ["O", "1a", 0.8594, 0.4508, 0.9636], ["O", "1a", 0.8855, 0.6847, 0.8494], ["O", "1a", 0.9148, 0.4582, 0.2689], ["O", "1a", 0.9809, 0.1212, 0.4985]], "relaxed_in": "r²SCAN+U (U = 1 eV on Cr and 3 eV on W)", "starting_structure": "a calculated one from the Materials Project"}, "ground_state": {"method": "r²SCAN+U", "program": "our DFT code", "energy_above_hull_meV_per_atom": 4, "magnetic_order": "ferrimagnetic", "kind_of_order_is_decided_in_this_method": false}, "notes_on_the_results": {"notes": ["The basins leave out 6% of the cell, where the density is under 0.001 electrons per bohr³.", "The remaining notes are on the crystal's structure and ground state.", "The crystal's relaxation began in space group R3 with 34 atoms in the primitive cell, and didn't keep that symmetry.", "The magnetic order is undecided, since the lowest states are too close to rank with confidence."]}, "run_times": {"this_property": ["Our DFT code, r²SCAN+U single point with Bader charges (68 atoms, 60 k-points, spin-polarised): 18 min on 16 vCPUs (Intel Xeon)."]}}